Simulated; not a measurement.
{"formula": "InSbSe2", "space_group": "R-3m", "property": "electric field gradients and quadrupole couplings", "method": {"name": "r²SCAN+rVV10", "program": "dft", "known_error": "In our tests on 74 crystals, 83 quadrupole couplings of various elements lay typically 10% from the measured ones, and within 25% four times in five, though small ones can be far off."}, "notes": ["The gradients are for atoms at rest. Vzz is the tensor's principal value of largest size. A coupling is the size of eQVzz/h, for the isotope's tabulated quadrupole moment Q (Stone, IAEA, INDC(NDS)-0833, 2021).", "Spin–orbit coupling is left out, which can move the gradients at and beside In and Sb. In our tests it moved some heavy elements' by next to nothing, and Bi's in Bi₂Se₃ by over half."], "caution": "Some of these results are doubtful; see the notes after them.", "values": {"sites": {"In": {"Vzz_1e21_V_per_m2": -1.41, "asymmetry": 0.0, "isotope": "115In", "quadrupole_coupling_size_MHz": 26.4, "highest_NQR_line_MHz": 4.39}, "Sb": {"Vzz_1e21_V_per_m2": -1.74, "asymmetry": 0.0, "Vzz_axis": "along c", "isotope": "121Sb", "quadrupole_coupling_size_MHz": 22.8, "highest_NQR_line_MHz": 6.84}, "Se": {"Vzz_1e21_V_per_m2": 0.65, "asymmetry": 0.0}}}, "structure": {"cell": {"a": 4.182, "c": 21.112}, "sites": [["In", "3a", 0, 0, 0], ["Sb", "3b", 0, 0, 0.5], ["Se", "6c", 0, 0, 0.2445]], "relaxed_in": "r²SCAN+rVV10", "starting_structure": "a calculated one from the Alexandria database"}, "ground_state": {"method": "r²SCAN+rVV10", "program": "dft", "energy_above_hull_meV_per_atom": 162, "magnetic_order": "none"}, "notes_on_the_results": {"notes": ["By Löwdin's projections, Sb's p orbital along the axis of Vzz holds 0.84 electrons, and the two across it 0.84 each on average. These counts move charge from anions to cations, so they compare only between sites with like neighbours, and to about 0.03 electron. In our tests an imbalance of under 0.2 electron followed the gradient poorly.", "At In and Se, a coarser mesh of k-points may change the gradient by up to a quarter, or by 0.04 × 10²¹ V/m² where it is small."]}, "run_times": {"this_property": ["r²SCAN+rVV10 single point with electric field gradients, 2 runs (4 atoms): 11 s (4,000 k-points) and 16 s (10,800 k-points) on 16 vCPUs (AMD EPYC).", "r²SCAN+rVV10 single point (4 atoms, 2,048 k-points): 26 s on 4 vCPUs (AMD EPYC).", "Together these used 8.9 vCPU-minutes."]}}